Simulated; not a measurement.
{"formula": "Ba3InSe4Br", "space_group": "I4/mcm", "property": "point defect", "of": {"defect": "F on Se's site"}, "method": {"name": "HSE06 supercell at one k-point, with the atoms held where r²SCAN+rVV10 left them after a search in PBEsol, and corrected for its size", "program": "VASP 6.6.1, with our DFT code for the band gap and the permittivities, and pydefect 0.10.1 for the correction"}, "notes": ["Charges from +1 to −1 were calculated, in a supercell of 54 atoms whose images lie 9.7 Å apart. There, at one mean-value k-point, away from Γ, VASP relaxed 13 defect structures with PBEsol, and then, with r²SCAN+rVV10, the best at each charge that the defect held. A relaxation stops, often at its first step in the second functional, once it is predicted to gain under 4 meV more in the first or 8 meV in the second, and that gain is counted. One that runs out of steps may have up to 50 meV left. The size correction (after Kumagai and Oba) uses a static permittivity of 16 to 20 by axis.", "Only the nearest neighbours are listed, so longer bonds may be left out.", "The remaining notes are on the crystal's structure and ground state.", "The gap in r²SCAN+rVV10 is typically 20 to 30% too narrow, by our tests."], "caution": "Some of these results are doubtful; see the notes after them.", "values": {"host_band_gap_eV": 3.15, "stable_charges": [1, -1], "transition_levels": [{"charges": "+1/-1", "above_valence_band_eV": 1.97, "below_conduction_band_eV": 1.17}]}, "structure": {"cell": {"a": 8.663, "c": 14.992}, "sites": [["Ba", "4a", 0, 0, 0.25], ["Ba", "8h", 0.1506, 0.6506, 0], ["In", "4b", 0, 0.5, 0.25], ["Se", "16l", 0.1614, 0.6614, 0.3578], ["Br", "4c", 0, 0, 0]], "relaxed_in": "r²SCAN+rVV10", "starting_structure": "a calculated one from the Open Quantum Materials Database"}, "ground_state": {"method": "r²SCAN+rVV10", "program": "our DFT code", "energy_above_hull_meV_per_atom": 0, "magnetic_order": "none"}, "notes_on_the_results": {"notes": ["VASP then ran HSE06 on three of the defect's structures and on the perfect cell, with the atoms held. Those are the states that were stable in r²SCAN or might become so, and the hybrid hasn't tested any other charge. The valence-band top is the perfect cell's highest level, moved by r²SCAN's step from its k-point to the true top, and the gap of 3.1 eV is HSE06's by our DFT code.", "As the Fermi level rises through the gap, the defect's charge goes from +1 to −1. (+1/−1) lies 1.97 eV above the valence-band top and 1.17 eV below the conduction-band bottom. It takes more than one electron at once (negative U), and there the charge 0 lies 0.17 eV higher.", "Counting from the valence-band top, the study from r²SCAN+rVV10's energies, in the same gap, has (+1/−1) at 1.85 eV.", "At a charge of +1, it has 3 Ba at 2.53 to 2.61 Å, where Se had 1 In at 2.55 Å and 3 Ba at 3.14 to 3.44 Å (of which 1 In is now 4.26 Å away), and lies 1.1 Å off the site, and one In atom has moved 1.3 Å away from the defect's site. At a charge of −1, it has 3 Ba at 2.55 to 2.59 Å and 1 In at 2.96 Å, where Se had 1 In at 2.55 Å and 3 Ba at 3.14 to 3.44 Å, and lies 1.4 Å off the site, and one In atom has moved 0.8 Å towards the defect's site.", "HSE06 often makes so wide a gap too narrow, by a few tenths of an eV or, in the widest, by over 2 eV, so levels may lie further from one edge or both than is given, and one just inside the true gap may be missed."], "on_the_method": {"known_error": "Twenty donors' levels were 0.13 eV from measured ones on average, but the eight deeper than 0.1 eV were 0.3 off and the worst 1.2."}}, "run_times": {"this_property": ["Our DFT code, r²SCAN single point, 2 runs (18 atoms): 13 s (16 k-points) and 21 s (75 k-points) on 4 vCPUs (AMD EPYC).", "Our DFT code, r²SCAN single point with band energies (18 atoms, 16 k-points, bands at 37 k-points): 15 s on 16 vCPUs (AMD EPYC).", "Our DFT code, r²SCAN single point with band energies, 2 runs (18 atoms, 16 k-points): 19 s (bands at 6 k-points) and 26 s (bands at 13 k-points) on 4 vCPUs (AMD EPYC).", "Our DFT code, HSE06 single point with band energies (18 atoms, 16 k-points, bands at 2 k-points): 2.0 min on 16 vCPUs (Intel Xeon).", "Our DFT code, r²SCAN single point with band energies (18 atoms, 32 k-points, bands at 4 k-points): 9 s on 4 vCPUs (AMD EPYC).", "Our DFT code, r²SCAN DFPT Γ-point phonons, permittivity and Born charges with their ground state (18 atoms, 32 k-points, further k-points of its own for the field's response): 92 s on 16 vCPUs (Intel Xeon).", "pydefect, finite-size charge corrections, 13 runs: 2 to 3 s each on 4 vCPUs (AMD EPYC), summing to 32 s.", "Its runs, timed or not, include those on the perfect crystal, and the semilocal search for the defect's structures."]}}